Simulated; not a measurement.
{"formula": "GdNi(SO4)(OH)3", "space_group": "Pnma", "property": "relaxed structure and formation energy", "method": {"name": "r²SCAN+U (U = 2.4 eV on Ni)", "program": "dft", "known_error": "On oxides and halides with a U in our tests, it missed measured formation enthalpies by 0.03 eV per atom and volumes by 1% on average. Its competing phases and elements may have used any of our builds. Put on one zero, their energies agreed within 0.13 meV per atom in nine of ten, but about one magnetic run in fifty ended in another state."}, "notes": ["The hull is built from a list of measured and predicted phases of these elements, in the same method. Most of those were relaxed by a learned potential and then loosely by DFT, which in a few left the potential's cell as it was.", "The energies of the metals with a U, and of O₂, F₂ and Cl₂, each have a shift that is fitted to measured formation enthalpies.", "The formation energy leaves out zero-point energy, which matters with so much hydrogen.", "A label such as H1 counts that element's sites, in the structure's order.", "Our list of phases has no other structure of this formula, so none was compared.", "In our tests on oxides, the gap in r²SCAN with a U missed measured ones by 0.5 eV on average, and was about as often too wide as too narrow.", "r²SCAN+U can choose the wrong magnetic order, or give one to a crystal that really has none."], "caution": "Some of these results are doubtful; see the notes after them.", "values": {"formation_energy_eV_per_atom": -1.912, "energy_above_hull_meV_per_atom": 0, "band_gap_eV": 3.98, "gap_is_direct": true, "least_direct_gap_eV": 3.98, "density_g_per_cm3": 4.55, "volume_Å3_per_atom": 10.19, "magnetic_order": "antiferromagnetic", "kind_of_order_is_decided_in_this_method": false, "net_moment_μB_per_formula_unit": 0.0, "dimensions_of_bonding": 3, "is_polar": false, "nearest_neighbours_Å": {"H–O": 0.97, "S–O": 1.47, "Ni–O": 2.02, "Gd–O": 2.32}, "neighbours": {"Gd": "9 O at 2.32 to 2.72 Å", "Ni": "6 O (2 at 2.02, 2 at 2.05 and 2 at 2.10 Å) [NiO₆ octahedron, angles 81 to 99°]", "H1 and H2": "1 O at 0.97 Å, facing 1 O at 1.82 to 1.94 Å (O–H···O 161 to 169°)", "S": "4 O (1 at 1.47, 2 at 1.48 and 1 at 1.49 Å)", "O1": "1 S at 1.49 Å and 2 Gd at 2.51 and 2.64 Å", "O2": "1 H at 0.97 Å, 2 Ni at 2.02 Å (Ni–O–Ni 127°) and 1 Gd at 2.32 Å", "O3": "1 S at 1.47 Å", "O4": "1 H at 0.97 Å, 1 Ni at 2.05 Å and 2 Gd at 2.33 and 2.44 Å", "O5": "1 S at 1.48 Å, 1 Ni at 2.10 Å (S–O–Ni 132°) and 1 Gd at 2.72 Å"}, "shortest_distances_of_other_pairs_Å": {"Gd–Ni": 3.22, "Ni–Ni": 3.62, "Gd–Gd": 3.7}, "lowest_mixture_of_other_formulas": [{"formula": "Gd(SO4)(OH)", "space_group": "P2_1/c", "share_of_atoms": 0.615, "formation_energy_eV_per_atom": -2.347, "structure_is_from": "the Materials Project"}, {"formula": "Ni(OH)2", "space_group": "P-3m1", "share_of_atoms": 0.385, "formation_energy_eV_per_atom": -1.164, "structure_is_from": "the Materials Project"}], "energy_above_that_mixture_meV_per_atom": -20}, "measured": ["Measured at 223 K: a = 7.091 Å, b = 7.244 Å and c = 10.379 Å (Wang et al., Journal of Rare Earths, 2006; COD 1508438). The relaxed volume is 0.6% smaller. In the measured cell, the relaxed fractional coordinates put every atom but H within 0.02 Å of its measured place, and every H within 0.29 Å. A measured place of H is often rough, above all where it was found with X-rays, which hardly see H and put it too near the atom that it is bonded to.", "Measured: volume 10.25 Å³/atom (223 K, diffraction)."], "structure": {"cell": {"a": 7.069, "b": 7.233, "c": 10.366}, "sites": [["Gd", "4c", 0.2413, 0.25, 0.197], ["Ni", "4a", 0, 0, 0], ["H", "4c", 0.2273, 0.25, 0.9246], ["H", "8d", 0.0225, 0.0514, 0.7638], ["S", "4c", 0.1221, 0.25, 0.5537], ["O", "4c", 0.0547, 0.25, 0.4173], ["O", "4c", 0.1252, 0.25, 0.9875], ["O", "4c", 0.4636, 0.25, 0.8548], ["O", "8d", 0.0457, 0.5638, 0.8094], ["O", "8d", 0.2378, 0.0818, 0.5753]], "relaxed_in": "r²SCAN+U (U = 2.4 eV on Ni)", "before_relaxation": {"source": "a measured one from the Crystallography Open Database", "space_group": "Pnma", "cell": {"a": 7.091, "b": 7.244, "c": 10.379}, "sites": [["Gd", "4c", 0.2419, 0.25, 0.1977], ["Ni", "4a", 0, 0, 0], ["H", "4c", 0.214, 0.25, 0.942], ["H", "8d", 0.033, 0.015, 0.773], ["S", "4c", 0.1223, 0.25, 0.5525], ["O", "4c", 0.0558, 0.25, 0.4165], ["O", "4c", 0.1237, 0.25, 0.988], ["O", "4c", 0.4641, 0.25, 0.8562], ["O", "8d", 0.0447, 0.5654, 0.8097], ["O", "8d", 0.2375, 0.0822, 0.5746]]}}, "notes_on_the_results": {"notes": ["DFT reaches this structure both by itself and after a learned potential has taken the relaxation's first steps. No distortion of lower symmetry was looked for, except any that an order of spins or orbitals brings, so the crystal may be unstable against one.", "Through its 9 O, Gd shares faces with 2 Gd and 2 Ni, and corners with 2 Ni and 4 S. Through its 6 O, Ni shares faces with 2 Gd, and corners with 2 Gd, 2 Ni (Ni–O–Ni 127°) and 2 S. Through its 4 O, S shares corners with 4 Gd and 2 Ni.", "The formation energy is relative to ferromagnetic hcp Gd, Ni's fitted energy, H₂ molecules, orthorhombic S₈ and O₂'s fitted energy.", "The relaxed crystal is itself among the listed phases, and the Materials Project or the COD lists a sample in its space group.", "The magnetic order is undecided, since the lowest states are too close to rank with confidence.", "In rougher runs, whose k-points may differ, another magnetic order lies only 1.9 meV per Gd or Ni atom above the one that is given, and has a gap in r²SCAN+U that is about 0.4 eV narrower.", "Occupations of the d shells' natural orbitals, out of 1 for each spin, with U = 2.4 eV on Ni: Ni, majority 1.00 × 4, 0.99 and minority 1.00 × 2, 0.99, 0.16, 0.11.", "The band gap is direct, at Γ. The conduction bands are as low at the zone-boundary point k = (0.5, 0.5, 0.5), to within 0.01 eV. Here k is in the reciprocal axes of the conventional cell."]}, "run_times": {"relaxation_and_ground_state": ["The learned potential PET-OMat, first guess at the structure, which DFT may not use (52 atoms): 11 s on 4 vCPUs (Intel Xeon).", "r²SCAN+U single point, 2 runs (52 atoms, 24 k-points, spin-polarised): 48 to 72 s each on 4 vCPUs.", "r²SCAN+U single point (52 atoms, 90 k-points, spin-polarised): 4 s on one H100 GPU.", "r²SCAN+U single point, 3 runs (52 atoms, 90 k-points, spin-polarised): 35 s to 2.2 min each on 16 vCPUs (AMD EPYC), summing to 4.5 min.", "r²SCAN+U relaxation, 2 runs (52 atoms, spin-polarised, 7 steps): 1.9 min (18 k-points) and 2.7 min (24 k-points) on 4 vCPUs (Intel Xeon).", "r²SCAN+U single point, 38 runs (spin-polarised): from 14 s (52 atoms, 24 k-points, light settings) to 1.7 min (52 atoms, 90 k-points) on 16 vCPUs, summing to 18 min.", "r²SCAN+U single point with band energies (52 atoms, 90 k-points, bands at 54 k-points, spin-polarised): 5.0 min on 16 vCPUs (Intel Xeon).", "r²SCAN+U single point with band energies (52 atoms, 90 k-points, bands at 20 k-points, spin-polarised): 7 s on one H100 GPU.", "Together these used 7.8 vCPU-hours and 11 s of an H100."]}}